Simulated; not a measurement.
{"formula": "RaCoAm2S5", "space_group": "I4/mcm", "property": "plasma frequency and Fermi velocity", "method": {"name": "r²SCAN", "program": "The DFT code and BoltzTraP2 26.3.1", "known_error": "In our tests on 28 metals, its plasma frequencies missed the measured ones by 13% in the median and were mostly too high, most of all in the magnets Fe and FeSn, at 1.7 and 2.6 times the measured."}, "notes": ["BoltzTraP2 interpolated the bands from 330 irreducible k-points. The sums over the Fermi surface are at 300 K, without spin–orbit coupling. The plasma frequency is Drude's, unscreened. All electrons are taken to have one mean free path λ, which isn't calculated. Correlations that make electrons heavier are left out.", "In reality an actinide's 5f bands are much changed by spin–orbit coupling and by correlation, which are left out, so these figures are only a rough guide wherever those bands reach the Fermi level.", "These are the figures of the magnetic order that is given, and can change much with that order.", "The remaining notes are on the crystal's structure and ground state.", "Nearly all the compounds of Am and Ra from which the hull is built are copies of like elements' compounds, so a missing competing phase is likelier than usual.", "A partly filled 5f shell has several states in r²SCAN, and a calculation can end in one that is up to 0.1 eV per atom above the lowest, with another gap and another ranking of the magnetic orders. In our tests against measurement, r²SCAN bound trivalent americium too weakly, by about 0.8 eV for each Am atom, and tetravalent by 0.4. So it can make americium divalent where it really isn't.", "The ground state's moments on americium are the spins alone, without the orbital moments that spin–orbit coupling brings. In trivalent americium, the usual kind, the orbital moment cancels the spin, so americium may really have no moment.", "r²SCAN puts the filled 5f levels of americium too high and the empty ones too low, which can close a gap, and then makes its magnetic order unreliable.", "Without a U, r²SCAN can turn an insulating sulfide or selenide with moments into a metal, as r²SCAN did GaV₄S₈ in our tests, though most such metals had no gap in HSE06 either.", "r²SCAN can give a metal moments that are too large, or that the real one lacks, and can choose the wrong order."], "caution": "The crystal's structure or ground state is in some doubt; see the notes after the results.", "structure": {"cell": {"a": 7.832, "c": 13.524}, "sites": [["Ra", "4a", 0, 0, 0.25], ["Co", "4b", 0, 0.5, 0.25], ["Am", "8h", 0.1622, 0.6622, 0], ["S", "4c", 0, 0, 0], ["S", "16l", 0.1452, 0.6452, 0.3659]], "relaxed_in": "r²SCAN", "starting_structure": "a guess, made by putting other elements into another crystal's structure, with its cell estimated from like compounds, by learned potentials and a fit to DFT's volumes"}, "values": {"plasma_frequency_eV": 0.57, "rms_fermi_velocity_1e5_m_per_s": 0.7, "resistivity_times_mean_free_path_1e-16_ohm_m2": 115, "lowest_plasma_frequency_eV": 0.55, "highest_plasma_frequency_eV": 0.61, "resistivity_times_mean_free_path_along_best_axis_1e-16_ohm_m2": 96.9, "resistivity_times_mean_free_path_along_worst_axis_1e-16_ohm_m2": 127, "spin_polarisation_of_current_percent": 100}, "ground_state": {"method": "r²SCAN", "program": "dft", "energy_above_hull_meV_per_atom": 14, "magnetic_order": "ferrimagnetic"}, "notes_on_the_results": {"notes": ["The plasma frequency is 0.55 eV in the ab plane and 0.61 along c, with a root mean square of 0.57.", "The resistivity times λ is 127 × 10⁻¹⁶ Ω m² in the ab plane and 96.9 along c, with a harmonic mean of 115.", "The mean plasma frequency is 0.57 eV for the majority spin and 0.00 eV for the minority spin, which add in squares. In these sums the two spins have 0.59 and 0.00 states per eV and atom. With one relaxation time, the current's spin polarisation is 100%, in favour of the majority spin.", "The remaining notes are on the crystal's structure and ground state.", "Spin–orbit coupling takes the ground state's density of states at the Fermi level from 0.71 to 0.91 per eV per atom. So large a change may come from a sharp peak, and is then unreliable."]}, "run_times": {"this_property": ["r²SCAN single point with band energies, 7 runs (18 atoms, 245 k-points, spin-polarised): from 2.4 min (bands at 27 k-points) to 5.0 min (bands at 320 k-points) on 16 vCPUs (Intel Xeon), summing to 27 min.", "BoltzTraP2, band interpolation and Boltzmann transport, 4 runs (18 atoms, 17 bands): from 3 s (66 irreducible k-points) to 7 s (330 irreducible k-points) on 4 vCPUs (Intel Xeon), summing to 21 s.", "Together these used 7.3 vCPU-hours."]}}